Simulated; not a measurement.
{"formula": "BaFe(SeO4)2", "space_group": "P-1", "property": "magnetic ordering temperature, exchange couplings and magnons", "method": {"name": "r²SCAN+U (U = 2.5 eV on Fe) fit to collinear orders' energies, with a classical Monte Carlo", "program": "The DFT code and UppASD 6.0.2", "known_error": "On oxides and fluorides with a U it was mostly too low, and came within a quarter of the measured ordering temperature for 7 of 9 in our first test but only 1 of 11 in a second, where it gave 0.1 to 2 times the measured one, and it was far too high for a ferromagnetic iodide."}, "notes": ["These values belong to the calculated collinear order, which may well not be the real one, and another order would have others.", "The couplings are from the energies of collinear orders, with the relaxed crystal held. 14 runs were made, in cells of up to 24 atoms. The k-meshes have 36 to 40 points.", "The Curie–Weiss temperature is much rougher than an ordering temperature, and can have the wrong sign where couplings compete.", "A coupling's neighbours are the number of such pairs that an atom of its first site has, on average.", "With the same couplings, quantum spins S would have mean-field and Curie–Weiss temperatures (S + 1)/S times as large as these classical ones.", "With a U the couplings and magnons may still be too strong. Classical spins order too low, which can hide that in the temperature.", "The remaining notes are on the crystal's structure and ground state.", "The crystal's structure is within 0.1 Å of space group R-3.", "In our tests on oxides, the gap in r²SCAN with a U missed measured ones by 0.5 eV on average, and was about as often too wide as too narrow.", "r²SCAN+U can choose the wrong magnetic order, or give one to a crystal that really has none.", "With a U, an order of the d orbitals can distort a crystal far more than it really does."], "caution": "Some of these results are doubtful; see the notes after them.", "values": {"curie_temperature_K": 1.3, "mean_field_temperature_K": 3.5, "curie_weiss_temperature_K": 3.5, "model_keeps_the_order": true, "magnon_bandwidth_meV": 0.82, "mean_spins_with_what_they_induce_μB": {"Fe": 4.0}, "chief_couplings": [{"pair": "Fe–Fe", "distance_Å": 5.04, "neighbours": 2, "J_meV": 0.04}, {"pair": "Fe–Fe", "distance_Å": 5.06, "neighbours": 2, "J_meV": 0.37}, {"pair": "Fe–Fe", "distance_Å": 5.08, "neighbours": 2, "J_meV": 0.04}]}, "structure": {"cell": {"a": 5.038, "b": 5.061, "c": 8.101, "alpha": 108.05, "beta": 90.21, "gamma": 119.64}, "sites": [["Ba", "1a", 0, 0, 0], ["Fe", "1f", 0.5, 0, 0.5], ["Se", "2i", 0.2426, 0.4868, 0.729], ["O", "2i", 0.0949, 0.8609, 0.3303], ["O", "2i", 0.2263, 0.7608, 0.6674], ["O", "2i", 0.3161, 0.6322, 0.9476], ["O", "2i", 0.4676, 0.5615, 0.3317]], "relaxed_in": "r²SCAN+U (U = 2.5 eV on Fe)", "starting_structure": "a calculated one from the Alexandria database"}, "ground_state": {"method": "r²SCAN+U", "program": "dft", "energy_above_hull_meV_per_atom": 66, "magnetic_order": "ferromagnetic", "kind_of_order_is_decided_in_this_method": false}, "notes_on_the_results": {"notes": ["They are fitted to E = −Σ J e·e over pairs of unit vectors, so a positive J favours parallel spins. There are 6 couplings, out to 8.1 Å, which take in those of longer bonds. Of the couplings, 3 are too small to tell from none, and taken as none. The fit misses the energies by 0.00 meV per spin, where those energies span 0.83 meV per spin.", "All of one atom's couplings add up to: Fe +0.91 meV.", "In the model this order is stable against every small turn, so no spiral, canting or other order lies lower.", "In one direction its order has next to no stiffness, since its layers or chains are hardly coupled or since couplings cancel, and a lone layer or chain of such spins never quite orders. So the Monte Carlo's figure is only an estimate: the temperature at which the order spreads across the finite sample that was simulated, or across one of its layers. Whether and where the real crystal orders would depend on its anisotropy and on quantum fluctuations, which are left out.", "The magnons are from linear spin-wave theory without anisotropy, and some spins twist almost freely, at least in one direction, so no stiffness is given for the long waves.", "The remaining notes are on the crystal's structure and ground state.", "The crystal's relaxation began in space group R-3 with 12 atoms in the primitive cell, and didn't keep that symmetry.", "The magnetic order is undecided, since the lowest states are too close to rank with confidence.", "The gap depends on the order: in r²SCAN+U and on the same k-points, another state, with opposed spins and no net moment, has a gap that is 0.07 eV wider."]}, "run_times": {"this_property": ["r²SCAN+U single point, 14 runs (24 atoms, spin-polarised): from 11 s (36 k-points) to 23 s (40 k-points) on 16 vCPUs (AMD EPYC), summing to 3.6 min.", "UppASD, classical Heisenberg Monte Carlo temperature scan with the model's ground state and spin waves (1 spin and 3 couplings per cell, supercells of some thousands of spins): 22 s on 16 vCPUs (Intel Xeon).", "Together these used 64 vCPU-minutes."]}}